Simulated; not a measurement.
{"formula": "Sc3Au4Sn4", "space_group": "Immm", "property": "relaxed structure and formation energy", "method": {"name": "r²SCAN", "program": "our DFT code", "known_error": "On alloys and other crystals with few anions or none in our tests, it missed measured formation enthalpies by 0.05 eV per atom and volumes by 1.5% on average. Its competing phases and elements may have used any of our builds. Put on one zero, their energies agreed within 0.13 meV per atom in nine of ten, but about one magnetic run in fifty ended in another state."}, "notes": ["The values with spin–orbit coupling rest on a further run, with no atom moved. All the others leave it out. In our tests on six compounds, our DFT code and VASP differed by 0.01 eV per atom on average in the coupling's effect on the formation energy.", "The hull is built from a list of measured and predicted phases of these elements, in the same method. Most of those were relaxed by a learned potential and then loosely by DFT, which in a few left the potential's cell as it was.", "In our tests the cohesive energies of 22 transition metals missed by 0.4 eV per atom on average, and a compound carries its elements' errors in proportion.", "The states at the Fermi level are averaged over about 0.1 eV.", "A label such as Sc1 counts that element's sites, in the structure's order.", "The formation energy is relative to hcp Sc (ferromagnetic in r²SCAN, unlike the real metal; the moments lower that metal by about 40 meV per Sc atom), fcc Au and grey Sn.", "Our list of phases has no other structure of this formula, so none was compared.", "r²SCAN puts grey tin, the reference for Sn, about 0.1 eV per atom too far below white tin, the metal (against the real difference in Mehl et al., arXiv:2010.07168). So a metal's formation energy can be about 0.1 eV too high for each Sn atom, as our fit to measured intermetallics also finds, with a wide scatter. That changes its energy above the hull only where elemental Sn is a competing phase."], "structure": {"cell": {"a": 4.358, "b": 7.109, "c": 15.419}, "sites": [["Sc", "2a", 0, 0, 0], ["Sc", "4j", 0.5, 0, 0.3734], ["Au", "8l", 0, 0.2902, 0.333], ["Sn", "4h", 0, 0.2, 0.5], ["Sn", "4i", 0, 0, 0.2155]], "relaxed_in": "r²SCAN", "before_relaxation": {"source": "a guess, made by putting other elements into a known structure and scaling its cell", "space_group": "Immm", "cell": {"a": 4.503, "b": 7.013, "c": 14.812}, "sites": [["Sc", "2a", 0, 0, 0], ["Sc", "4j", 0.5, 0, 0.3683], ["Au", "8l", 0, 0.313, 0.3286], ["Sn", "4h", 0, 0.2024, 0.5], ["Sn", "4i", 0, 0, 0.2163]]}}, "values": {"formation_energy_eV_per_atom": -0.486, "energy_above_hull_meV_per_atom": 234, "cohesive_energy_eV_per_atom": 4.02, "band_gap_eV": 0.0, "states_at_fermi_level_per_eV_per_atom": 0.29, "unenhanced_sommerfeld_coefficient_mJ_per_K2_per_mol_of_atoms": 0.69, "density_g_per_cm3": 9.72, "volume_Å3_per_atom": 21.71, "magnetic_order": "none", "formation_energy_with_spin_orbit_eV_per_atom": -0.497, "band_gap_with_spin_orbit_eV": 0.0, "states_at_fermi_level_with_spin_orbit_per_eV_per_atom": 0.3, "dimensions_of_bonding": 3, "is_polar": false, "nearest_neighbours_Å": {"Au–Sn": 2.65, "Sc–Sn": 3.05, "Sc–Au": 3.06}, "neighbours": {"Sc1": "6 Sn (4 at 3.05 and 2 at 3.32 Å)", "Sc2": "6 Au (4 at 3.06 and 2 at 3.51 Å) and 6 Sn (4 at 3.25 and 2 at 3.27 Å)", "Au": "4 Sn (1 at 2.65, 2 at 2.74 and 1 at 2.75 Å), 1 Au at 2.98 Å and 3 Sc (2 at 3.06 and 1 at 3.51 Å) [2 more Au at 3.41 Å]", "Sn1": "2 Au at 2.65 Å, 1 Sn at 2.84 Å and 6 Sc (2 at 3.05 and 4 at 3.25 Å)", "Sn2": "6 Au (4 at 2.74 and 2 at 2.75 Å) and 3 Sc (2 at 3.27 and 1 at 3.32 Å)"}, "shortest_distances_of_other_pairs_Å": {"Sc–Sc": 3.9}, "lowest_mixture_of_other_formulas": [{"formula": "ScAuSn", "space_group": "F-43m", "share_of_atoms": 0.818, "formation_energy_eV_per_atom": -0.852, "structure_is_from": "the Materials Project"}, {"formula": "AuSn", "space_group": "P6_3/mmc", "share_of_atoms": 0.182, "formation_energy_eV_per_atom": -0.13, "structure_is_from": "the Materials Project"}], "energy_above_that_mixture_meV_per_atom": 234}, "notes_on_the_results": {"notes": ["DFT reaches this structure both by itself and after a learned potential has taken the relaxation's first steps. No distortion of lower symmetry was looked for, except any that an order of spins or orbitals brings, so the crystal may be unstable against one.", "No lower state came from starting with parallel or opposed spins."]}, "run_times": {"relaxation_and_ground_state": ["The learned potential PET-MAD, first guess at the structure, which DFT may not use (11 atoms): 12 s on 4 vCPUs (AMD EPYC).", "Our DFT code, r²SCAN single point, 10 runs (11 atoms): from 11 s (135 k-points, light settings) to 32 s (135 k-points, spin-polarised, light settings) on 4 vCPUs (Intel Xeon), summing to 3.2 min.", "Our DFT code, r²SCAN single point, 4 runs: from 11 s (11 atoms, 432 k-points) to 30 s (22 atoms, 120 k-points, spin-polarised, light settings) on 16 vCPUs, summing to 98 s.", "Our DFT code, r²SCAN relaxation, 2 runs (11 atoms): 12 s (200 k-points, 5 steps) and 16 s (432 k-points, 6 steps) on 16 vCPUs (AMD EPYC).", "Our DFT code, r²SCAN relaxation (11 atoms, 64 k-points, 5 steps): 20 s on 4 vCPUs (Intel Xeon).", "Our DFT code, r²SCAN single point with band energies (11 atoms, 192 k-points, bands at 171 k-points): 16 s on 16 vCPUs (Intel Xeon).", "Our DFT code, r²SCAN single point with density of states (11 atoms, 80 k-points, 640-point k-mesh for the density of states): 10 s on 16 vCPUs (AMD EPYC).", "Our DFT code, r²SCAN+SOC single point with density of states (11 atoms, 80 k-points, 640-point k-mesh for the density of states): 31 s on 16 vCPUs (AMD EPYC).", "Together these used 64 vCPU-minutes."]}}